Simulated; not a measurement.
{"formula": "Rb2TlCaBr5", "space_group": "P4/mmm", "property": "refractive index and optical absorption", "method": {"name": "r²SCAN with spin–orbit coupling, by independent particles, with the shift that would give HSE06's gap without the coupling, and without excitons, local fields or phonons", "program": "dft", "known_error": "In our tests it missed 15 measured gaps of compounds of Tl, Pb or Bi by 0.4 eV on average, mostly too low, and eight refractive indices were 4% too high."}, "notes": ["Each transition is smeared by 0.1 eV, which limits how well an onset is placed.", "In our tests on five halides of Tl or Pb, HSE06's gap with the coupling was 0.4 to 1.0 eV narrower than the measured one.", "The remaining notes are on the crystal's structure and ground state.", "Without spin–orbit coupling, the gap in r²SCAN+rVV10 of a halide of Tl or Pb is typically about 10% too narrow.", "With spin–orbit coupling a gap in r²SCAN+rVV10 is usually too narrow, so it needn't be nearer the real one than the gap without."], "values": {"refractive_index_at_long_wavelengths": 1.74, "electronic_permittivity": 3.03, "refractive_index_at_589_nm": 1.79, "refractive_index_at_589_nm_by_polarisation": {"across c": 1.78, "along c": 1.82}, "birefringence_at_long_wavelengths": 0.043, "birefringence_at_589_nm": 0.043, "abbe_number": 20, "onset_of_direct_absorption_at_1_per_μm_eV": 3.84, "onset_above_band_gap_eV": 0.0, "onset_of_direct_absorption_at_10_per_μm_eV": 4.23, "direct_absorption_at_589_nm_per_μm": 0, "efficiency_of_an_ideal_solar_cell_0.5_μm_thick_by_direct_absorption_percent": 0.2}, "structure": {"cell": {"a": 5.436, "c": 12.03}, "sites": [["Rb", "2g", 0, 0, 0.285], ["Tl", "1c", 0.5, 0.5, 0], ["Ca", "1d", 0.5, 0.5, 0.5], ["Br", "1a", 0, 0, 0], ["Br", "2e", 0, 0.5, 0.5], ["Br", "2h", 0.5, 0.5, 0.2615]], "relaxed_in": "r²SCAN+rVV10", "starting_structure": "a calculated one from the Alexandria database"}, "ground_state": {"method": "r²SCAN+rVV10", "program": "dft", "energy_above_hull_meV_per_atom": 89, "magnetic_order": "none"}, "notes_on_the_results": {"notes": ["Every transition is moved up by 0.50 eV, which without the coupling would make the least direct gap 4.20 eV, as in HSE06. The coupling narrows r²SCAN's least direct gap by 0.36 eV, to 3.34 eV, which the shift makes 3.84 eV. It narrows r²SCAN's band gap by 0.36 eV, and the same change turns the 4.20 eV in HSE06 into 3.84 eV.", "Some polarisation reaches 1 per μm at 3.84 eV, and at 3.95 eV all of them do, a spread of 0.11 eV. By axis, it is first reached at 3.84 eV across c and 3.95 eV along c.", "Up to 11 eV, the mean ε₂, smoothed by 0.1 eV, has peaks of 1.8 at 4.5 eV, 3.0 at 6.7 eV, 3.4 at 8.3 eV and 3.7 at 9.5 eV.", "Without the coupling, by the same functional and shift, absorption would reach 1 per μm at 4.20 eV, which is at its band gap of 4.20 eV; the spread between polarisations would be 0.55 eV; the index at 589 nm would be 1.77; the Abbe number would be 23.4; a film's efficiency would be 0.0%."]}, "run_times": {"this_property": ["r²SCAN single point, 2 runs (9 atoms): 6 s (32 k-points) and 8 s (100 k-points) on 4 vCPUs (Intel Xeon).", "r²SCAN single point with band energies, 2 runs (9 atoms, 32 k-points): 5 s (bands at 4 k-points) and 21 s (bands at 27 k-points) on 4 vCPUs (Intel Xeon).", "HSE06 single point with band energies (9 atoms, 16 k-points, bands at 2 k-points): 13 s on 16 vCPUs (Intel Xeon).", "r²SCAN+SOC single point with band energies (9 atoms, 32 k-points, with a search for the band edges over many further k-points): 11 s on 16 vCPUs (Intel Xeon).", "r²SCAN+SOC single point with independent-particle optics (9 atoms, 64 k-points, 4,096-point k-mesh for the optics, 206 bands): 8.9 min on 16 vCPUs (Intel Xeon).", "r²SCAN single point with independent-particle optics (9 atoms, 64 k-points, 4,096-point k-mesh for the optics, 103 bands): 79 s on 16 vCPUs (Intel Xeon).", "r²SCAN single point with independent-particle optics (9 atoms, 75 k-points, 103 bands, k·p interpolation between the k-points): 92 s on 4 vCPUs (Intel Xeon).", "Together these used 3.0 vCPU-hours."]}}